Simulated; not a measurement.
{"formula": "SnS2O6F2", "space_group": "P2_1/c", "property": "Mössbauer parameters", "of": {"nucleus": "119Sn"}, "method": {"name": "r²SCAN+rVV10", "program": "dft", "known_error": "In our tests its isomer shifts missed 27 measured ones by 0.12 mm/s on average, and its splittings were typically a quarter off, and too large for tin(II)."}, "notes": ["The parameters are for atoms at rest. Velocities are for the γ ray of 23.87 keV. The splitting has the sign of eQVzz, for the excited level's tabulated quadrupole moment Q of −132 mb (Stone, IAEA, INDC(NDS)-0833, 2021).", "The isomer shift is against CaSnO₃ or SnO₂, from the density at the nucleus by a straight line that is fitted to the measured shifts of 27 sites. How well it ranks similar crystals hasn't been tested.", "Spin–orbit coupling is left out, which can move the gradients at and beside Sn. In our tests it moved some heavy elements' by next to nothing, and Bi's in Bi₂Se₃ by over half.", "The remaining notes are on the crystal's structure and ground state.", "The gap in r²SCAN+rVV10 is typically 20 to 30% too narrow, by our tests."], "structure": {"cell": {"a": 5.161, "b": 9.409, "c": 13.729, "beta": 111.14}, "sites": [["Sn", "4e", 0.011, 0.1982, 0.1669], ["S", "4e", 0.1571, 0.1855, 0.9302], ["S", "4e", 0.4556, 0.0066, 0.6885], ["O", "4e", -0.026, 0.0654, 0.9005], ["O", "4e", 0.1113, 0.2052, 0.3512], ["O", "4e", 0.2022, 0.2435, 0.033], ["O", "4e", 0.2454, 0.0886, 0.7116], ["O", "4e", 0.3236, 0.584, 0.8259], ["O", "4e", 0.461, 0.1168, 0.2421], ["F", "4e", 0.2925, 0.5617, 0.0795], ["F", "4e", 0.4531, 0.1251, 0.9425]], "relaxed_in": "r²SCAN+rVV10", "starting_structure": "a measured one from the Crystallography Open Database"}, "values": {"sites": {"Sn": {"isomer_shift_mm_per_s": 4.19, "quadrupole_splitting_mm_per_s": 0.91, "Vzz_1e21_V_per_m2": -10.7, "asymmetry": 0.34, "Vzz_axis": "at 34° to its shortest bond (to O)"}}}, "ground_state": {"method": "r²SCAN+rVV10", "program": "dft", "energy_above_hull_meV_per_atom": 47, "magnetic_order": "none"}, "notes_on_the_results": {"notes": ["By Löwdin's projections, Sn's valence shell holds 1.88 s and 1.03 p electrons, of which the p orbital along the axis of Vzz holds 0.42 electrons, and the two across it 0.30 each on average. These counts move charge from anions to cations, so they compare only between sites with like neighbours, and to about 0.03 electron. In our tests an imbalance of under 0.2 electron followed the gradient poorly. In a few test crystals an s electron was worth about +3.6 mm/s of shift, and a p electron −0.4.", "The remaining notes are on the crystal's structure and ground state.", "Its volume ends 5% smaller than in the measured structure from which it began. The calculation leaves out thermal and zero-point expansion."]}, "run_times": {"this_property": ["r²SCAN+rVV10 single point with electric field gradients (44 atoms, 60 k-points): 23 s on 16 vCPUs (AMD EPYC).", "r²SCAN+rVV10 single point (44 atoms, 60 k-points): 30 s on 16 vCPUs (AMD EPYC).", "Together these used 14 vCPU-minutes."]}}